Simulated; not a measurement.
{"material": "amorphous SiO₂/largely crystalline HfO₂ with an oxide layer of 50% Ga and 50% Sn, at 3.6×10¹⁴ cations/cm²", "family": "thinner and thicker dipole layers between amorphous silica and largely crystalline hafnia", "design": {"dopant": "Sn", "codopant": "Ga", "share": 50, "cations": 4}, "added_cations_1e14_per_cm2": {"Ga": 1.81, "Sn": 1.81}, "method": "Learned potentials made this structure. NEP89 quenched the two films, and PET-MAD relaxed them, and then, with every mass set to 25 u, melted the middle of the stack at 5000 K, held it at 3200 K for 4.5 ps, cooled it to 1400 K in 9 ps and then to 100 K, and relaxed it. r²SCAN at 500 eV (PAW, Γ point, dipole correction) then relaxed it for up to 12 steps, towards 0.12 eV/Å. Atoms tagged 0 stayed where the potentials put them, and those tagged 2 moved as one body. The undoped stacks' and crystalline oxides' values were calculated beforehand in the DFT code, with the same PAW files. A threshold shift is the vacuum step of a blank, which is the same stack with a layer of HfO₂, less this stack's. The blank's layer has as many cations as this one. What HSE06 adds to the blank is taken from a blank with eight. No cell was tested for whether bonds still join the silica to the hafnia.", "check_against_measurements": "At this dose the method failed its check. With La, Al and Y, mean shifts from the blank were 0.165 V off, where predicting no shift gives 0.166, though the three came out in the measured order. From the stack with no layer, which wasn't the check's zero, they were 0.05 V off. The measured values were interpolated or scaled from other doses, and the other elements and quantities are unchecked at this one. No measured shift was compared for Ga. No measured shift was compared for Sn.", "limits": "There is no silicon channel, gate metal or fixed charge, and the layer was put at the interface by hand. The potentials have no explicit long-range electrostatics. PET-MAD's energies favour large dipoles more than r²SCAN's do, so it probably exaggerates differences between layers. The slab's free faces can set its gap. The melt's height is fixed by an assumed volume for each oxide, which the added thickness mostly repeats.", "note": "This is one small glass. Its step scatters from glass to glass by 0.6 to 1.2 V, depending on the layer, so only the mean of many is a prediction. A state's shares are as the DFT code divides it among the atoms, and another division would give other shares.", "zero_of_the_shifts": "The blank only adds HfO₂ to HfO₂, which should shift nothing, yet its vacuum step lies 0.21 ± 0.05 V from that of the stack with no layer, for an unknown cause. So the zero of these shifts is unsure by about that much, and those from the blank were mostly more negative than the measured ones.", "threshold_shift_of_all_cells_V": {"mean": 0.028, "standard_error": 0.079, "cells": 119, "mean_from_the_stack_with_no_layer": 0.277}, "r2SCAN": {"vacuum_step_hafnia_less_silica_eV": -1.358, "slab_gap_eV": 2.94, "highest_filled_state_shares": {"Si": 0.03, "O": 0.95, "Hf": 0.02, "Ga": 0.0, "Sn": 0.0}, "lowest_empty_state_shares": {"Si": 0.07, "O": 0.56, "Hf": 0.01, "Ga": 0.0, "Sn": 0.36}, "threshold_shift_V": -0.22, "largest_force_left_eV_per_angstrom": 0.093, "dopants": {"Ga": {"effective_coordination_number": 4.27, "oxygen_bond_angstrom": 1.898, "share_of_its_oxygens_on_Si": 0.62, "share_of_its_oxygens_on_Hf": 0.62}, "Sn": {"effective_coordination_number": 4.84, "oxygen_bond_angstrom": 2.043, "share_of_its_oxygens_on_Si": 0.9, "share_of_its_oxygens_on_Hf": 0.3}}, "Si_O_Si_bridges": 40, "oxygens_on_one_Si": 16, "O_O_bonds": 0}, "structure_from_the_learned_potentials": {"cell_angstrom": [10.5, 10.5, 28.0], "elements": "Si O O O O Si O Si O O O O O O O O Si O O O O Si Si O Si Si Si Si O O O O O O O O O Si O O O Si Si O O O Si O Si Si Si Si O O Si O O O O O O O Si Si O O Si Si O Si O O O O O O O Hf O O O O O O Hf Hf Hf Hf Hf Hf Hf O O Hf Hf Hf Hf Hf Hf Hf Hf Hf Hf O O O O O Hf O O O Hf O O Hf O O O O O O O O O O O O O Hf O O Hf O O O O O Hf O O O O O O Ga Sn O O O Sn Ga O O O", "tags": "00000110011001011111111110001000100000011011111001110100100101001111111022111212111212111222212111111221221221112122111222122212221122221112211211111111111", "positions_angstrom": [[9.438, 1.567, 7.483], [3.667, 6.087, 7.642], [10.252, 8.343, 5.862], [7.912, 2.169, 7.636], [0.241, 3.894, 8.764], [3.162, 6.846, 14.165], [5.062, 1.553, 14.556], [0.986, 3.529, 7.39], [6.335, 0.138, 7.397], [7.441, 6.105, 11.449], [7.872, 1.74, 11.582], [3.45, 8.221, 9.165], [4.907, 9.695, 5.505], [0.926, 2.041, 10.932], [9.073, 8.654, 8.362], [0.693, 3.645, 12.889], [1.021, 5.288, 12.637], [5.104, 1.9, 11.857], [0.717, 5.525, 11.04], [5.206, 10.149, 12.814], [3.662, 8.22, 13.481], [6.331, 7.054, 10.735], [7.796, 4.266, 14.874], [2.522, 5.811, 13.042], [10.185, 4.976, 9.869], [6.342, 1.71, 7.752], [2.511, 9.424, 8.575], [1.383, 8.343, 6.066], [0.518, 8.616, 12.935], [2.467, 2.821, 7.513], [5.47, 8.047, 7.446], [5.261, 2.635, 6.936], [6.492, 3.834, 11.001], [9.355, 0.16, 6.702], [1.267, 4.969, 6.716], [10.402, 2.577, 6.627], [9.43, 6.233, 9.102], [3.481, 10.419, 5.917], [10.253, 1.352, 8.877], [1.787, 10.256, 9.728], [5.267, 6.438, 9.673], [2.72, 5.62, 6.396], [4.518, 1.069, 13.132], [9.116, 4.116, 10.842], [6.087, 1.797, 9.389], [5.645, 7.79, 11.948], [1.589, 0.963, 14.175], [7.583, 8.795, 6.117], [6.082, 9.27, 6.582], [6.402, 2.207, 10.94], [5.218, 8.627, 13.247], [8.84, 7.689, 9.596], [2.229, 6.995, 5.632], [10.02, 10.494, 11.178], [9.071, 9.065, 6.773], [2.196, 9.582, 5.347], [1.73, 2.317, 15.143], [1.453, 8.596, 7.672], [3.56, 4.339, 5.729], [7.258, 7.954, 9.783], [3.37, 10.364, 7.557], [9.548, 8.037, 10.979], [4.518, 7.212, 8.454], [3.714, 2.834, 6.416], [8.092, 4.233, 13.222], [1.556, 10.148, 15.106], [9.718, 9.146, 12.162], [7.732, 4.565, 11.682], [7.214, 8.44, 16.837], [0.563, 0.717, 10.112], [6.345, 3.76, 15.224], [3.457, 1.497, 5.486], [0.307, 9.822, 20.627], [3.811, 2.048, 20.835], [0.788, 3.9, 16.858], [5.771, 0.602, 17.981], [3.904, 8.615, 16.944], [7.31, 0.576, 22.215], [2.108, 0.586, 18.752], [7.306, 9.821, 20.628], [3.81, 3.398, 16.941], [5.498, 3.743, 19.088], [1.995, 7.305, 15.267], [5.558, 6.982, 22.646], [7.351, 4.453, 18.543], [3.809, 0.574, 22.214], [8.845, 1.799, 17.083], [7.25, 9.771, 18.416], [2.253, 7.244, 17.424], [2.058, 8.413, 21.111], [9.059, 3.166, 21.131], [9.057, 4.54, 22.6], [2.06, 1.726, 22.651], [8.765, 7.026, 17.036], [5.559, 8.412, 21.111], [0.242, 10.123, 18.6], [2.091, 2.064, 17.287], [5.361, 2.2, 16.372], [5.431, 7.281, 16.443], [3.706, 4.569, 18.572], [3.967, 10.08, 18.332], [7.308, 5.832, 22.225], [3.808, 5.833, 22.225], [3.663, 0.923, 16.811], [9.058, 6.981, 22.646], [5.557, 9.787, 22.578], [9.168, 8.595, 18.758], [2.056, 4.54, 22.6], [5.559, 3.164, 21.132], [6.184, 8.434, 14.577], [0.158, 5.706, 13.982], [2.873, 1.003, 13.156], [0.308, 5.832, 22.224], [2.039, 5.843, 18.892], [3.806, 4.572, 20.646], [0.309, 0.576, 22.214], [9.536, 8.455, 15.629], [7.144, 2.815, 17.369], [9.032, 3.158, 15.324], [0.307, 4.574, 20.644], [5.558, 4.54, 22.599], [7.309, 4.574, 20.645], [0.257, 1.087, 17.128], [0.309, 2.051, 20.835], [9.061, 9.785, 22.579], [2.057, 6.982, 22.644], [8.849, 0.59, 18.717], [3.808, 7.296, 20.829], [0.307, 7.295, 20.827], [9.059, 8.411, 21.111], [8.939, 5.814, 18.671], [9.2, 3.342, 18.857], [2.06, 3.164, 21.131], [9.059, 1.724, 22.653], [7.308, 7.295, 20.828], [7.31, 2.05, 20.836], [2.053, 3.306, 18.986], [0.053, 1.149, 13.592], [0.256, 4.911, 18.547], [5.561, 1.725, 22.653], [2.059, 9.787, 22.579], [1.83, 8.628, 18.793], [0.301, 6.594, 17.211], [3.804, 9.821, 20.626], [5.572, 8.733, 19.031], [0.664, 8.589, 14.726], [0.38, 3.893, 14.929], [4.446, 6.3, 14.963], [8.471, 9.447, 13.137], [4.034, 6.22, 17.542], [9.791, 2.148, 12.063], [7.948, 9.352, 14.938], [6.678, 6.034, 17.498], [7.899, 0.373, 16.069], [8.352, 5.629, 15.57]]}, "structure_after_r2SCAN": {"cell_angstrom": [10.5, 10.5, 28.0], "elements": "Si O O O O Si O Si O O O O O O O O Si O O O O Si Si O Si Si Si Si O O O O O O O O O Si O O O Si Si O O O Si O Si Si Si Si O O Si O O O O O O O Si Si O O Si Si O Si O O O O O O O Hf O O O O O O Hf Hf Hf Hf Hf Hf Hf O O Hf Hf Hf Hf Hf Hf Hf Hf Hf Hf O O O O O Hf O O O Hf O O Hf O O O O O O O O O O O O O Hf O O Hf O O O O O Hf O O O O O O Ga Sn O O O Sn Ga O O O", "tags": "00000110011001011111111110001000100000011011111001110100100101001111111022111212111212111222212111111221221221112122111222122212221122221112211211111111111", "positions_angstrom": [[9.438, 1.567, 7.483], [3.667, 6.087, 7.642], [10.252, 8.343, 5.862], [7.912, 2.169, 7.636], [0.241, 3.894, 8.764], [3.09, 6.895, 14.044], [5.018, 1.455, 14.442], [0.986, 3.529, 7.39], [6.335, 0.138, 7.397], [7.441, 6.12, 11.398], [7.805, 1.774, 11.525], [3.45, 8.221, 9.165], [4.907, 9.695, 5.505], [0.9, 2.018, 10.932], [9.073, 8.654, 8.362], [0.614, 3.688, 12.788], [0.988, 5.32, 12.548], [5.037, 2.029, 11.811], [0.728, 5.555, 10.957], [5.047, 10.179, 12.534], [3.541, 8.268, 13.33], [6.312, 7.054, 10.703], [7.699, 4.268, 14.744], [2.49, 5.81, 12.958], [10.185, 4.984, 9.833], [6.342, 1.71, 7.752], [2.511, 9.424, 8.575], [1.383, 8.343, 6.066], [0.478, 8.692, 12.852], [2.467, 2.821, 7.513], [5.47, 8.047, 7.446], [5.261, 2.635, 6.936], [6.475, 3.872, 10.847], [9.355, 0.16, 6.702], [1.267, 4.969, 6.716], [10.402, 2.577, 6.627], [9.43, 6.233, 9.102], [3.481, 10.419, 5.917], [10.253, 1.352, 8.877], [1.777, 10.251, 9.726], [5.264, 6.413, 9.649], [2.72, 5.62, 6.396], [4.427, 1.096, 12.999], [9.106, 4.115, 10.784], [6.039, 1.77, 9.365], [5.604, 7.761, 11.915], [1.501, 1.016, 14.059], [7.583, 8.795, 6.117], [6.082, 9.27, 6.582], [6.346, 2.249, 10.888], [5.092, 8.698, 13.11], [8.81, 7.68, 9.578], [2.229, 6.995, 5.632], [9.933, 10.485, 11.096], [9.071, 9.065, 6.773], [2.196, 9.582, 5.347], [1.627, 2.389, 14.991], [1.453, 8.596, 7.672], [3.56, 4.339, 5.729], [7.226, 7.96, 9.746], [3.37, 10.364, 7.557], [9.482, 8.016, 10.977], [4.518, 7.212, 8.454], [3.714, 2.834, 6.416], [8.042, 4.211, 13.109], [1.484, 10.218, 15.017], [9.647, 9.171, 12.106], [7.7, 4.573, 11.578], [7.135, 8.495, 16.64], [0.543, 0.697, 10.106], [6.23, 3.766, 15.022], [3.457, 1.497, 5.486], [0.176, 9.838, 20.416], [3.68, 2.064, 20.624], [0.702, 3.971, 16.693], [5.652, 0.677, 17.86], [3.748, 8.694, 16.771], [7.179, 0.592, 22.005], [1.979, 0.626, 18.571], [7.175, 9.838, 20.418], [3.691, 3.459, 16.725], [5.375, 3.778, 18.873], [1.912, 7.344, 15.133], [5.427, 6.998, 22.436], [7.223, 4.519, 18.344], [3.678, 0.59, 22.003], [8.74, 1.874, 16.973], [7.144, 9.84, 18.219], [2.15, 7.285, 17.274], [1.927, 8.429, 20.9], [8.928, 3.182, 20.92], [8.926, 4.556, 22.389], [1.928, 1.742, 22.44], [8.675, 7.077, 16.893], [5.428, 8.428, 20.9], [0.127, 10.175, 18.408], [1.977, 2.109, 17.101], [5.256, 2.243, 16.215], [5.317, 7.399, 16.329], [3.59, 4.607, 18.365], [3.848, 10.14, 18.16], [7.176, 5.848, 22.015], [3.677, 5.849, 22.014], [3.564, 0.984, 16.656], [8.926, 6.997, 22.435], [5.426, 9.803, 22.367], [9.029, 8.63, 18.572], [1.925, 4.556, 22.389], [5.428, 3.18, 20.921], [6.023, 8.593, 14.466], [0.089, 5.773, 13.85], [2.786, 1.058, 13.045], [0.177, 5.848, 22.013], [1.929, 5.878, 18.718], [3.675, 4.588, 20.435], [0.178, 0.592, 22.003], [9.47, 8.546, 15.539], [7.027, 2.886, 17.177], [8.941, 3.166, 15.191], [0.176, 4.59, 20.434], [5.427, 4.557, 22.389], [7.178, 4.59, 20.434], [0.135, 1.156, 16.958], [0.178, 2.067, 20.625], [8.93, 9.801, 22.368], [1.926, 6.998, 22.434], [8.747, 0.637, 18.58], [3.677, 7.312, 20.618], [0.176, 7.311, 20.617], [8.928, 8.427, 20.9], [8.827, 5.857, 18.518], [9.079, 3.381, 18.642], [1.929, 3.181, 20.92], [8.928, 1.74, 22.442], [7.177, 7.311, 20.617], [7.179, 2.066, 20.626], [1.942, 3.342, 18.79], [-0.046, 1.171, 13.49], [0.144, 4.968, 18.372], [5.43, 1.741, 22.442], [1.928, 9.803, 22.368], [1.695, 8.669, 18.616], [0.195, 6.639, 17.048], [3.672, 9.837, 20.415], [5.463, 8.752, 18.791], [0.594, 8.654, 14.634], [0.258, 3.964, 14.792], [4.385, 6.39, 14.843], [8.394, 9.472, 13.071], [3.945, 6.296, 17.411], [9.722, 2.193, 11.974], [7.834, 9.415, 14.85], [6.577, 6.117, 17.336], [7.769, 0.418, 16.006], [8.268, 5.622, 15.444]]}, "run_times": ["melt and quench of 2 cells with the learned potential PET-MAD, 64 runs (155 atoms): 1,915 to 4,981 s each on 4 vCPUs (AMD EPYC, Intel Xeon).", "r²SCAN relaxation, 128 runs (155 atoms): 108 to 999 s each on 16 vCPUs (AMD EPYC, Intel Xeon).", "HSE06 single point, 4 runs (155 atoms): 549 to 798 s each on 16 vCPUs (AMD EPYC, Intel Xeon)."]}